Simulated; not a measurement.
{"formula": "PtIn5", "space_group": "I4/mcm", "property": "optical response and colour of a metal", "method": {"name": "r²SCAN", "program": "dft", "known_error": "In our tests on 21 metals, its reflectance near 633 nm missed the measured one by 4 percentage points in the median, but by 19 to 28 in copper, TiN and AuAl₂, and in an earlier test by 38 in VN."}, "notes": ["The spectrum is that of independent particles, without local fields or spin–orbit coupling. The free electrons' damping isn't calculated, but taken as 0.1 eV. The transitions between bands are smeared by 0.1 eV, and their lifetimes, which would smooth peaks and dips, are left out.", "A reflectance is a flat surface's at normal incidence, and the colour is that of its mirror reflection in daylight. They and ε are means over polarisations. The film is free-standing and has that mean ε, and the sunlight is AM1.5G. The sphere is far smaller than the wavelength, and a value for a range is a mean over photon energy.", "The lowest plasmon is taken as the first energy at which ε₁ rises through zero with an ε₂ under 2, or under 5 if that zero is sharp. The strongest peak of energy loss can lie far higher. Over 8 eV ε₁ often grazes zero, so the plasmon can be many eV wide, and another zero could have counted. Its energy hasn't been tested against measurement."], "values": {"unscreened_plasma_energy_of_free_electrons_eV": 4.37, "least_unscreened_plasma_energy_over_polarisations_eV": 3.32, "polarisation_of_plasmon_and_onset": "along c", "lowest_plasmon_eV": 12.39, "interband_onset_eV": null, "reflectance_percent": {"450 nm": 73, "550 nm": 75, "633 nm": 75, "650 nm": 75}, "permittivity_at_633_nm": {"ε1": -21, "ε2": 41}, "interband_ε2": {"0.5 eV": 50, "0.75 eV": 67, "1 eV": 65, "1.25 eV": 58, "1.5 eV": 56, "2 eV": 39, "3 eV": 14, "5 eV": 4.2}, "plasmonic_quality_−ε1/ε2_at_633_nm": 0.52, "colour_CIELAB": {"L*": 89, "a*": 0, "b*": 2, "C*": 2}, "sunlight_absorbed_by_an_opaque_piece_percent": 28, "daylight_through_a_10_nm_film_percent": 11, "width_of_hyperbolic_range_eV": 0.0, "absorption_of_a_small_sphere_in_water_um2_per_um3": {"400 to 700 nm": 8.2, "700 to 1350 nm": 2.1}, "mean_interband_ε2_from_800_to_2500_nm": 62}, "structure": {"cell": {"a": 7.097, "c": 11.021}, "sites": [["Pt", "4a", 0, 0, 0.25], ["In", "4c", 0, 0, 0], ["In", "16l", 0.1501, 0.6501, 0.1423]], "relaxed_in": "r²SCAN", "starting_structure": "a calculated one from the Alexandria database"}, "ground_state": {"method": "r²SCAN", "program": "dft", "energy_above_hull_meV_per_atom": 39, "magnetic_order": "none"}, "notes_on_the_results": {"notes": ["The free electrons' plasma energy is 4.37 eV (3.3 across c and 5.9 along c). The plasmon is given for light polarised along c, where the crystal conducts best. With the transitions between bands, the lowest plasmon lies at 12.39 eV, where that polarisation's ε₁ rises through zero and ε₂, with the free electrons' part, is 0.46.", "Up to 8 eV, the mean ε₂ of the transitions between bands has a local peak of 70 at 0.8 eV. For light polarised along c, the ε₂ of the transitions between bands is already over 1 at 0.3 eV, the lowest energy that is looked at, so no onset is given. A clear window, in which it stays under 1 just above the plasmon, is looked for only where the plasmon lies under 5 eV.", "At 633 nm, by axis, ε is −15 + 48i across c and −35 + 29i along c. Depending on the polarisation, it reflects 72% across c and 82% along c, a contrast of 10 points.", "The absorption of a small sphere of it in water has no strong, clear peak between 0.5 and 5 eV, but rises to 106 μm² per μm³ by 5 eV. The sphere's plasmon needs ε₁ near −3.5 and a small ε₂.", "From 0.40 eV to 1.73 eV, ε₁ is negative for one polarisation and positive for another. But to count as hyperbolic it has to be larger in size than ε₂ in both, and no such range is 0.05 eV wide. Within that stretch it comes nearest at 0.49 eV, where ε is 24 + 39i across c and −73 + 116i along c.", "The remaining notes are on the crystal's structure and ground state.", "The crystal's relaxation began in space group C2/m with 12 atoms in the primitive cell, and ended within 0.03 Å of the higher symmetry of space group I4/mcm."]}, "run_times": {"this_property": ["r²SCAN single point with independent-particle optics (12 atoms, 6×6×6 k-mesh, 172 bands, k·p interpolation between the k-points): 36 s on 16 vCPUs (AMD EPYC)."]}}